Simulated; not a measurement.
{"formula": "Cs2P3", "space_group": "Fmmm", "property": "Seebeck coefficient against doping and temperature", "of": {"carriers": "electrons"}, "method": {"name": "Boltzmann equation at a constant relaxation time, on HSE06's bands with spin–orbit coupling, as our own script fitted them to its levels and r²SCAN's", "program": "The DFT code and BoltzTraP2 26.3.1", "known_error": "In our only tests with gaps over 1 eV in r²SCAN, on three oxides and TiCoSb, whose gaps reach 2.2 eV, it fell short of all 14 measured coefficients, typically by a third."}, "notes": ["BoltzTraP2 interpolated the bands from 159 k-points that symmetry leaves distinct, and misses further points near the edges by about 2 meV.", "Each mass is that of one parabolic band with as many electrons and the same conductivity or Seebeck coefficient.", "The values without an axis are for grains of all orientations side by side.", "While one sign of carrier conducts, the coefficient depends on how the relaxation time changes with energy, and not on its length. The second set of values has scattering in proportion to the density of states, which in doped crystals missed measurements by more, nearly always falling short, and sometimes had the wrong sign.", "Doping only moves the Fermi level in the static crystal's bands, which is crude at 10²¹ per cm³. Phonon drag and polarons are left out, and whether the crystal can be so doped or so heated isn't calculated."], "caution": "Some of these results are doubtful; see the notes after them.", "structure": {"cell": {"a": 9.389, "b": 9.996, "c": 14.922}, "sites": [["Cs", "8f", 0.25, 0.25, 0.25], ["Cs", "8h", 0, 0.2135, 0], ["P", "8i", 0, 0, 0.355], ["P", "16n", 0.1977, 0, 0.428]], "relaxed_in": "r²SCAN+rVV10", "starting_structure": "a measured one from the Crystallography Open Database"}, "values": {"net_doping_per_cm3": [1e+18, 1e+19, 1e+20, 1e+21], "seebeck_coefficient_microvolt_per_K": {"300 K": [-532, -337, -166, -51], "600 K": [-642, -445, -254, -88], "900 K": [-693, -496, -301, -118]}, "seebeck_coefficient_with_scattering_by_density_of_states_microvolt_per_K": {"300 K": [-458, -264, -100, -4], "600 K": [-562, -365, -179, -36], "900 K": [-619, -425, -232, -67]}, "seebeck_coefficient_by_axis_microvolt_per_K": {"a": {"300 K": [-537, -342, -174, -76], "600 K": [-666, -469, -280, -120], "900 K": [-722, -525, -329, -143]}, "b": {"300 K": [-527, -332, -159, -59], "600 K": [-641, -443, -254, -97], "900 K": [-693, -498, -303, -121]}, "c": {"300 K": [-533, -338, -166, -35], "600 K": [-635, -437, -244, -65], "900 K": [-680, -482, -286, -101]}}, "conductivity_over_relaxation_time_1e18_per_ohm_m_s": {"300 K": [0.027, 0.26, 2.6, 24], "600 K": [0.025, 0.25, 2.4, 20], "900 K": [0.022, 0.22, 2.1, 17]}, "conductivity_over_relaxation_time_by_axis_1e18_per_ohm_m_s": {"a": {"300 K": [0.014, 0.14, 1.4, 16], "600 K": [0.014, 0.14, 1.4, 15], "900 K": [0.014, 0.14, 1.4, 14]}, "b": {"300 K": [0.024, 0.24, 2.3, 20], "600 K": [0.022, 0.22, 2.1, 18], "900 K": [0.019, 0.19, 1.9, 16]}, "c": {"300 K": [0.042, 0.42, 4.1, 35], "600 K": [0.038, 0.38, 3.8, 28], "900 K": [0.032, 0.31, 3.1, 23]}}, "undoped_seebeck_coefficient_microvolt_per_K": {"900 K": -51}, "undoped_seebeck_coefficient_with_scattering_by_density_of_states_microvolt_per_K": {"900 K": 187}, "undoped_seebeck_coefficient_by_axis_microvolt_per_K": {"a": {"900 K": -128}, "b": {"900 K": 215}, "c": {"900 K": -280}}, "undoped_conductivity_over_relaxation_time_1e18_per_ohm_m_s": {"900 K": 0.0013}, "undoped_conductivity_over_relaxation_time_by_axis_1e18_per_ohm_m_s": {"a": {"900 K": 0.00081}, "b": {"900 K": 0.0016}, "c": {"900 K": 0.0016}}, "undoped_carriers_of_each_sign_per_cm3": {"900 K": 3.2e+16}, "fermi_level_above_the_conduction_band_bottom_eV": {"300 K": [-0.09, -0.03, 0.05, 0.22], "600 K": [-0.24, -0.12, 0.0, 0.2], "900 K": [-0.43, -0.25, -0.06, 0.17]}, "conductivity_mass_in_electron_masses": {"300 K": [1.1, 1.1, 1.1, 1.2], "600 K": [1.1, 1.1, 1.2, 1.4], "900 K": [1.3, 1.3, 1.3, 1.6]}, "seebeck_mass_in_electron_masses": {"300 K": [1.3, 1.4, 1.5, 1.7], "600 K": [1.6, 1.6, 1.6, 1.6], "900 K": [1.6, 1.6, 1.6, 1.5]}, "highest_power_factor_over_relaxation_time_1e10_W_per_m_K2_s": {"300 K": 8.9, "600 K": 21, "900 K": 28}, "doping_at_that_power_factor_per_cm3": {"300 K": 4e+20, "600 K": 4e+20, "900 K": 5e+20}, "seebeck_coefficient_at_that_power_factor_microvolt_per_K": {"300 K": -95, "600 K": -154, "900 K": -173}, "with_a_coefficient_of_at_least_100_microvolt_per_K": {"highest_power_factor_over_relaxation_time_1e10_W_per_m_K2_s": {"300 K": 8.8}, "doping_at_that_power_factor_per_cm3": {"300 K": 3e+20}, "seebeck_coefficient_at_that_power_factor_microvolt_per_K": {"300 K": -100}}, "gap_of_these_bands_eV": 1.37}, "ground_state": {"method": "r²SCAN+rVV10", "program": "dft", "energy_above_hull_meV_per_atom": 0, "magnetic_order": "none"}, "notes_on_the_results": {"notes": ["The bands are r²SCAN's, corrected by a fit to HSE06's own levels at 74 k-points. Near the edges the fit misses a point that is left out of it by about 8 meV, on average.", "The bands have a gap of 1.37 eV, against a gap of 1.05 eV in r²SCAN with spin–orbit coupling.", "Within 0.3 eV of their bottom, the conduction bands have minima at the zone-boundary point k = (1, 0, 0) (one valley) and at the zone-boundary point k = (0, 1, 0) (one valley, 0.06 eV higher). Here k is in the reciprocal axes of the conventional cell. Valleys with a barrier of under 15 meV between them count as one.", "The undoped values hang on the gap, and the coefficient above all on the assumption that electrons and holes have the same relaxation time. At 900 K the two sets disagree even in its sign, so the bands alone don't settle it. At 900 K they hold only for a perfect crystal, since a real one's defects can outnumber so few carriers. At 300 and 600 K the gap is too wide for the sums to give them.", "The highest power factor is sought among the dopings of 10¹⁷ to 10²¹ per cm³ that give the coefficient the carriers' own sign, and leave the Fermi level within 0.5 eV of the gap. At 300 K its coefficient is under 100 μV/K in size, so the carriers' own conduction of heat would leave a poor thermoelectric.", "The remaining notes are on the crystal's structure and ground state.", "At its size, the gap in r²SCAN+rVV10 is typically 20 to 40% too narrow, by our tests, and can be under half the real one."]}, "run_times": {"this_property": ["r²SCAN single point, 2 runs (10 atoms): 8 s (32 k-points) and 12 s (128 k-points) on 4 vCPUs (Intel Xeon 6975P-C).", "r²SCAN single point with band energies, 2 runs (10 atoms, 32 k-points): 4 s (bands at 4 k-points) and 7 s (bands at 41 k-points) on 4 vCPUs.", "r²SCAN+SOC single point with band energies, 6 runs (10 atoms, 32 k-points): from 7 s (bands at 7 k-points) to 45 s (bands at 109 k-points) on 16 vCPUs (Intel Xeon), summing to 2.0 min.", "Gaussian-process model of a hybrid's correction to the bands, 4 runs: 1 s each on 4 vCPUs (Intel Xeon), summing to 4 s.", "HSE06+SOC single point with band energies, 3 runs (10 atoms, 16 k-points, light settings): from 60 s (bands at 20 k-points) to 2.0 min (bands at 27 k-points) on 16 vCPUs, summing to 4.7 min.", "BoltzTraP2, band interpolation and Boltzmann transport (10 atoms, 6 bands, 159 irreducible k-points): 3 s on 4 vCPUs (Intel Xeon).", "BoltzTraP2, band interpolation and search for valleys (10 atoms, 6 bands, 159 irreducible k-points): 2 s on 4 vCPUs (Intel Xeon).", "Together these used 1.8 vCPU-hours."]}}